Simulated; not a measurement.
{"formula": "InAl7N8", "space_group": "Cm", "property": "a dopant's or impurity's charge states, levels and formation energy", "of": {"defect": "Nb on In's site"}, "series": ["Guests on In's site in InAl7N8 (Cm)", "Nb on In's site in different crystals"], "results": {"r²SCAN": {"method": {"name": "r²SCAN supercell at one k-point, searched from several starting structures in PBEsol, corrected for its size, and set against HSE06's band edges, with the energies of the states that are stable or nearly so from a larger supercell of 128 atoms", "program": "VASP 6.6.1 for the supercells and the alignment of the band edges, and our DFT code for the host's permittivities, gap in HSE06 and competing phases, with our own scripts for the search, the relaxations and the size correction", "known_error": "As it's run here, against 33 measured levels of 4d and 5d metals on a site (21 in Si or Ge), this method was 0.18 eV off on average, or 14% of the gap (35% at worst), and mostly too high, where guessing mid-gap is 26% off. Any that it didn't find in the gap (5) count as at its edge. That passed our mark. The tests of the method as it's run here weren't blind: the calculation, and our rules for which values count, were refined after results on those cases had been seen, though nothing was fitted to them. Formation energies were checked only for 8 interstitial 3d metals in Si, and were 0.43 eV (16%) from measured ones on average, and mostly too low.", "formation_energies": "They are VASP's, all raised by 0.01 eV, which is our DFT code's difference from it on single points at a charge of +2, each with its own elements. That is because VASP's PAW files here are lighter."}, "values": {"host_band_gap_in_HSE06_eV": 4.53, "stable_charges": [2, 1, 0], "transition_levels": [{"charges": "+2/+1", "above_valence_band_eV": 2.94, "below_conduction_band_eV": 1.59}, {"charges": "+1/0", "above_valence_band_eV": 3.67, "below_conduction_band_eV": 0.86}], "formation_energy_with_fermi_level_at_valence_band_top_eV": {"+2": -3.56, "+1": -0.61, "0": 3.06, "-1": 7.88}, "formation_energy_with_fermi_level_in_mid_gap_eV": 0.97, "growth_for_these_energies": {"chemical_potentials_from_elements_at_0_K_eV": {"Nb": -2.58, "In": 0.0}, "in_equilibrium_with": ["the phases into which the crystal would decompose, in its place", "elemental In", "solid InN from the Materials Project", "solid Nb₅N₆ from the Materials Project"]}, "unpaired_electrons": {"+2": 0, "+1": 1, "0": 2}, "capture_of_a_carrier": {"charge_before": 1, "captures": "hole", "zero_phonon_line_eV": 2.94, "relaxation_energy_eV": 0.73, "mean_phonon_energy_meV": 89, "huang_rhys_factor": 8.3, "classical_barrier_to_nonradiative_capture_eV": 1.66, "emission_peak_if_radiative_eV": 2.21, "emission_width_at_300_K_eV": 0.62}}, "bader_charges": {"method": "Bader's partition of r²SCAN's density in our DFT code, on VASP's structures and spins, in units of e. They are usually much smaller than formal charges.", "by_the_cell's_charge": {"+2": {"guest": 2.41, "atom_that_it_replaces": 1.54, "nearest_neighbours": [{"element": "N", "count": 4, "mean_charge": -2.1, "in_the_perfect_crystal": -2.27}]}, "+1": {"guest": 2.08, "atom_that_it_replaces": 1.54, "nearest_neighbours": [{"element": "N", "count": 4, "mean_charge": -2.21, "in_the_perfect_crystal": -2.27}]}, "0": {"guest": 1.72, "atom_that_it_replaces": 1.54, "nearest_neighbours": [{"element": "N", "count": 4, "mean_charge": -2.3, "in_the_perfect_crystal": -2.27}]}}}, "second_code": {"method": "Our DFT code repeated the stable states in r²SCAN as single points on VASP's structures and spins, with its own PAW files and its own energies of the elements. It then searched each for a lower electronic state, with the spin free and the atoms held. The structures, the band edges, any change in a larger supercell and any hydrogen-like estimate are taken from the first calculation, so those aren't checked.", "levels_above_valence_band": {"(+2/+1)": {"VASP_eV": 2.94, "dft_eV": 2.97, "difference_as_percent_of_the_gap": 0.5}, "(+1/0)": {"VASP_eV": 3.67, "dft_eV": 3.68, "difference_as_percent_of_the_gap": 0.2}}, "formation_energy_from_the_elements_in_mid_gap": {"VASP_eV": -1.62, "dft_eV": -1.61, "difference_as_percent": 0.7}, "search_by_charge": {"+2": "It found no state more than 0.05 eV lower.", "+1": "It found no state more than 0.05 eV lower.", "0": "It found no state more than 0.05 eV lower."}}, "g0w0": {"method": "Our DFT code ran G₀W₀ from r²SCAN, without spin–orbit coupling, on the host's own cell, with a k-mesh of 3×3×3, and on the defect's closed shells, with the supercell's 64 sites and one k-point. A closed shell's quasiparticle gives the level with the atoms held, and our own code corrects that for the cell's size, taking its charge as a point. VASP's energy of the relaxation that follows is added where an electron leaves, and subtracted where one arrives. A level that takes several electrons at once is the mean of its steps. These levels weren't converged in the cell's size or checked against measurements, and a d or f level can depend strongly on the functional from which G₀W₀ starts.", "host's_gap_eV": 5.17, "levels": {"(+2/+1)": {"r²SCAN's_level_as_percent_of_HSE06's_gap": 65, "G₀W₀'s_level_above_its_valence_band_eV": 3.08, "as_percent_of_its_gap": 60, "steps": [{"from_charge": 2, "to_charge": 1, "G₀W₀'s_level_with_the_atoms_held_eV": 3.73, "r²SCAN's_relaxation_energy_eV": 0.69, "change_in_a_larger_supercell_eV": 0.04}]}}}}, "HSE06": {"method": {"name": "HSE06 supercell at one k-point, with the atoms relaxed from where r²SCAN left them after a search in PBEsol, and corrected for its size, with r²SCAN's changes of energy in a larger supercell of 128 atoms", "program": "Our DFT code, after the semilocal runs in VASP 6.6.1, with our own scripts for the search, the relaxations and the size correction", "known_error": "As it's run here, against 33 measured levels of 4d and 5d metals on a site (21 in Si or Ge), this method was 0.12 eV off on average, or 10% of the gap (32% at worst), and mostly too high, where guessing mid-gap is 26% off. Any that it didn't find in the gap (6) count as at its edge. That passed our mark. The tests of the method as it's run here weren't blind: the calculation, and our rules for which values count, were refined after results on those cases had been seen, though nothing was fitted to them."}, "values": {"host_band_gap_eV": 4.54, "stable_charges": [2, 1, 0], "transition_levels": [{"charges": "+2/+1", "above_valence_band_eV": 2.8, "below_conduction_band_eV": 1.74}, {"charges": "+1/0", "above_valence_band_eV": 3.57, "below_conduction_band_eV": 0.97}], "capture_of_a_carrier": {"charge_before": 1, "captures": "hole", "zero_phonon_line_eV": 2.8, "relaxation_energy_eV": 0.72, "mean_phonon_energy_meV": 90, "huang_rhys_factor": 8.0, "classical_barrier_to_nonradiative_capture_eV": 1.49, "emission_peak_if_radiative_eV": 2.08, "emission_width_at_300_K_eV": 0.62}}}, "DD-RSH-CAM": {"method": {"name": "DD-RSH-CAM supercell at one k-point, with the atoms relaxed from where r²SCAN left them after a search in PBEsol, and corrected for its size, with r²SCAN's changes of energy in a larger supercell of 128 atoms", "program": "Our DFT code, after the semilocal runs in VASP 6.6.1, with our own scripts for the search, the relaxations and the size correction", "known_error": "As it's run here, against 31 measured levels of 4d and 5d metals on a site (21 in Si or Ge), this method was 0.17 eV off on average, or 13% of the gap (32% at worst), and mostly too high, where guessing mid-gap is 25% off. Any that it didn't find in the gap (6) count as at its edge. That passed our mark. It gave no value for 2 more. The tests of the method as it's run here weren't blind: the calculation, and our rules for which values count, were refined after results on those cases had been seen, though nothing was fitted to them."}, "values": {"host_band_gap_eV": 5.22, "stable_charges": [2, 1, 0], "transition_levels": [{"charges": "+2/+1", "above_valence_band_eV": 3.25, "below_conduction_band_eV": 1.97}, {"charges": "+1/0", "above_valence_band_eV": 4.04, "below_conduction_band_eV": 1.18}]}}}, "formation_energy_from_the_elements_in_mid_gap": {"about": "The guest comes from its element at 0 K, and any atom that it replaces returns to its own, so no compound limits their chemical potentials. The Fermi level is in the middle of HSE06's gap, and each method has its own lowest charge there. The elements have r²SCAN's structures and magnetic orders in each method, but for weak moments and moves worth under 0.05 eV, and any change that r²SCAN found in a larger supercell is added in each. Unless it's noted otherwise, the r²SCAN and rev-vdW-DF2 values are VASP's, shifted by our DFT code's difference from it on single points in r²SCAN. The HSE06 value comes from the same code and supercells as its levels, with no dispersion forces. The rev-vdW-DF2 value comes from single points in VASP on r²SCAN's structures and spins, at each charge within 0.5 eV of the lowest in r²SCAN. HSE06's and rev-vdW-DF2's formation energies haven't been checked against measurements. HSE06's value rests on elemental Nb, and a hybrid is poorly suited to a metal with partly filled d bands.", "r²SCAN": {"program": "VASP, shifted towards our DFT code", "charge": 2, "energy_eV": -1.61}, "HSE06": {"program": "our DFT code", "charge": 2, "energy_eV": -1.6, "by_charge_with_fermi_level_at_valence_band_top_eV": {"+2": -6.14, "+1": -3.34, "0": 0.23}}, "rev-vdW-DF2": {"program": "VASP, shifted towards our DFT code", "charge": 2, "energy_eV": -1.54}, "agreement": {"on_the_sign": "they agree", "spread_eV": 0.07, "spread_as_percent_of_the_mean_size": 4}}, "explaining_quantities": {"about": "These are for the first supercell, and the charges that came out stable, except those whose energy is only an estimate. Each functional relaxes from the last one's structure, and stops once it's predicted to gain under 8 meV more (16 in r²SCAN, after its first step), so distances may be a few hundredths of an Å off its own minimum, or still the last one's. One k-point can split bonds that should be equal, by as much as 6% for a soft centre in a narrow gap, and so a splitting of that size doesn't show a real distortion. A guest's move off its site may be false too. Orbitals are Kohn–Sham ones at the supercell's one k-point, which misses the band edges, and count from that functional's own valence-band top with no correction for the cell's charge, so they aren't transition levels. The nearest atoms needn't all be bonded.", "host_band_edges_on_r²SCAN's_structure_with_the_mean_potentials_aligned": {"r²SCAN": {"valence_band_top_eV": 0.0, "conduction_band_bottom_eV": 3.81}, "HSE06": {"valence_band_top_eV": -0.63, "conduction_band_bottom_eV": 3.9}}, "host_static_permittivity_in_r²SCAN_principal_values": [8.3, 8.3, 9.5], "r²SCAN": {"moments_and_shares": "within VASP's atomic spheres", "nearest_atoms_of_the_replaced_atom_Å": {"N": [2.08, 2.08, 2.09, 2.11]}, "by_charge": {"+2": {"nearest_atoms_Å": {"N": [1.93, 1.93, 1.94, 1.96]}, "guest_off_its_site_Å": 0.05, "largest_move_of_a_host_atom_Å": 0.2, "the_cell's_moment_μB": 0, "highest_filled_orbital": {"eV": -0.25, "percent_on_the_guest": 0}, "lowest_empty_orbital": {"eV": 3.1, "percent_on_the_guest": 78}}, "+1": {"nearest_atoms_Å": {"N": [1.97, 1.98, 2.02, 2.06]}, "guest_off_its_site_Å": 0.11, "largest_move_of_a_host_atom_Å": 0.15, "the_cell's_moment_μB": 1, "moment_on_the_guest_μB": 0.71, "highest_filled_orbital": {"eV": 2.77, "percent_on_the_guest": 78}, "lowest_empty_orbital": {"eV": 3.41, "percent_on_the_guest": 79}}, "0": {"nearest_atoms_Å": {"N": [2.05, 2.04, 2.05, 2.22]}, "guest_off_its_site_Å": 0.26, "largest_move_of_a_host_atom_Å": 0.16, "the_cell's_moment_μB": 2, "moment_on_the_guest_μB": 1.34, "highest_filled_orbital": {"eV": 3.06, "percent_on_the_guest": 80}, "lowest_empty_orbital": {"eV": 4.54, "percent_on_the_guest": 44}}}}, "HSE06": {"moments_and_shares": "Hirshfeld's and Voronoi's, in our DFT code", "nearest_atoms_of_the_replaced_atom_Å": {"N": [2.08, 2.08, 2.08, 2.11]}, "by_charge": {"+2": {"nearest_atoms_Å": {"N": [1.92, 1.92, 1.92, 1.94]}, "guest_off_its_site_Å": 0.04, "largest_move_of_a_host_atom_Å": 0.21, "the_cell's_moment_μB": 0, "highest_filled_orbital": {"eV": -0.25, "percent_on_the_guest": 0}, "lowest_empty_orbital": {"eV": 4.18, "percent_on_the_guest": 56}}, "+1": {"nearest_atoms_Å": {"N": [1.96, 1.96, 2.01, 2.05]}, "guest_off_its_site_Å": 0.11, "largest_move_of_a_host_atom_Å": 0.15, "the_cell's_moment_μB": 1, "moment_on_the_guest_μB": 0.71, "highest_filled_orbital": {"eV": 2.76, "percent_on_the_guest": 59}, "lowest_empty_orbital": {"eV": 4.53, "percent_on_the_guest": 57}}, "0": {"nearest_atoms_Å": {"N": [2.03, 2.04, 2.04, 2.21]}, "guest_off_its_site_Å": 0.25, "largest_move_of_a_host_atom_Å": 0.14, "the_cell's_moment_μB": 2, "moment_on_the_guest_μB": 1.39, "highest_filled_orbital": {"eV": 3.15, "percent_on_the_guest": 61}, "lowest_empty_orbital": {"eV": 5.38, "percent_on_the_guest": 17}}}}, "DD-RSH-CAM": {"moments_and_shares": "Hirshfeld's and Voronoi's, in our DFT code", "nearest_atoms_of_the_replaced_atom_Å": {"N": [2.08, 2.08, 2.08, 2.11]}, "by_charge": {"+2": {"nearest_atoms_Å": {"N": [1.92, 1.92, 1.93, 1.94]}, "guest_off_its_site_Å": 0.04, "largest_move_of_a_host_atom_Å": 0.21, "the_cell's_moment_μB": 0, "highest_filled_orbital": {"eV": -0.26, "percent_on_the_guest": 0}, "lowest_empty_orbital": {"eV": 5.12, "percent_on_the_guest": 55}}, "+1": {"nearest_atoms_Å": {"N": [1.96, 1.96, 2.01, 2.05]}, "guest_off_its_site_Å": 0.1, "largest_move_of_a_host_atom_Å": 0.15, "the_cell's_moment_μB": 1, "moment_on_the_guest_μB": 0.73, "highest_filled_orbital": {"eV": 2.7, "percent_on_the_guest": 59}, "lowest_empty_orbital": {"eV": 5.52, "percent_on_the_guest": 56}}, "0": {"nearest_atoms_Å": {"N": [2.04, 2.04, 2.04, 2.21]}, "guest_off_its_site_Å": 0.23, "largest_move_of_a_host_atom_Å": 0.13, "the_cell's_moment_μB": 2, "moment_on_the_guest_μB": 1.44, "highest_filled_orbital": {"eV": 3.1, "percent_on_the_guest": 62}, "lowest_empty_orbital": {"eV": 6.21, "percent_on_the_guest": 9}}}}}, "structure": {"host": {"relaxed_in": "r²SCAN", "relaxed_by": "our DFT code", "cell": {"a": 10.17, "b": 6.315, "c": 7.464, "beta": 132.77}, "sites": [["In", "2a", 0, 0, 0], ["Al", "2a", 0.0872, 0, 0.6678], ["Al", "2a", 0.5008, 0, 0.0076], ["Al", "2a", 0.5767, 0, 0.6676], ["Al", "4b", 0.2497, 0.2528, 0.5039], ["Al", "4b", 0.3373, 0.2498, 0.1753], ["N", "2a", 0.2086, 0, 0.0022], ["N", "2a", 0.277, 0, 0.6695], ["N", "2a", 0.6919, 0, 0.0059], ["N", "2a", 0.7506, 0, 0.6437], ["N", "4b", 0.0273, 0.2674, 0.1858], ["N", "4b", 0.439, 0.2528, 0.5054]], "starting_structure": "an ordered model of a disordered alloy, made by putting other elements into a structure from the Materials Project or the Crystallography Open Database and relaxing it with the learned potential PET-OMat"}, "defect_in_r²SCAN": {"supercell_vectors_Å": [[-5.07, 6.315, 5.478], [5.07, 6.315, -5.478], [-5.1, 6.315, -5.481]], "the_16_nearest_atoms_from_the_guest_by_charge_Å": {"+2": [["N", -0.58, 1.59, 0.94], ["N", -0.58, -1.59, 0.94], ["N", -0.64, 0.0, -1.84], ["N", 1.96, 0.0, 0.0], ["N", -3.11, 0.0, 0.02], ["Al", -2.55, 1.58, 0.95], ["Al", -2.55, -1.58, 0.95], ["Al", 0.03, -1.6, -2.74], ["Al", 0.03, 1.6, -2.74], ["Al", 2.57, 1.62, 0.97], ["Al", 2.57, -1.62, 0.97], ["Al", 0.03, 3.19, 0.0], ["Al", 0.03, -3.19, 0.0], ["Al", -2.62, 0.0, -1.83], ["Al", 0.04, 1.58, 2.78], ["Al", 0.04, -1.58, 2.78]], "+1": [["N", -0.52, 1.67, 0.92], ["N", -0.53, -1.67, 0.92], ["N", -0.63, 0.0, -1.92], ["N", 2.06, 0.0, 0.01], ["N", -3.04, 0.0, 0.0], ["Al", -2.46, 1.59, 0.93], ["Al", -2.46, -1.59, 0.93], ["Al", -2.55, 0.0, -1.87], ["Al", 0.1, 1.6, 2.73], ["Al", 0.1, -1.6, 2.73], ["Al", 0.08, 1.57, -2.75], ["Al", 0.08, -1.57, -2.75], ["Al", 0.09, 3.19, -0.03], ["Al", 0.09, -3.2, -0.03], ["Al", 2.62, 1.59, 0.94], ["Al", 2.62, -1.59, 0.94]], "0": [["N", -0.38, 1.72, 1.03], ["N", -0.38, -1.72, 1.03], ["N", -0.47, 0.0, -1.99], ["N", 2.22, 0.0, 0.02], ["N", -2.84, 0.0, 0.03], ["Al", -2.27, -1.61, 0.98], ["Al", -2.27, 1.61, 0.98], ["Al", -2.36, 0.0, -1.86], ["Al", 0.25, -1.57, -2.73], ["Al", 0.25, 1.57, -2.73], ["Al", 0.25, -3.17, 0.04], ["Al", 0.25, 3.17, 0.04], ["Al", 0.26, 1.6, 2.77], ["Al", 0.26, -1.6, 2.77], ["Al", 2.75, 1.55, 0.95], ["Al", 2.75, -1.55, 0.95]]}}}, "notes": {"on all the methods": ["Charges from +2 to −2 were calculated, in a supercell of 64 atoms whose images lie 9.8 Å apart. There, at one mean-value k-point, away from Γ, VASP relaxed 58 defect structures with PBEsol, and then, with r²SCAN, the best at each charge that the defect held. A relaxation stops, often at its first step in the second functional, once it is predicted to gain under 4 meV more in the first or 8 meV in the second (16 after its first step), and that gain is counted. One that runs out of steps may have up to 50 meV left. The size correction (after Kumagai and Oba) uses a static permittivity of 8.3 to 9.5 by axis. Of the structures in PBEsol, 24 began from random distortions, at charges of +2, +1, 0 and −1, and one of these came to no usable end. Where PBEsol left other forms near the best there, the lowest few were relaxed in r²SCAN too. Last, three in PBEsol began from the best structure of a nearby charge. That stage found no clearly lower state that is counted.", "Only the nearest neighbours are listed, so longer bonds may be left out.", "Every value leaves out spin–orbit coupling, which in r²SCAN hardly changes the host's gap.", "The host was relaxed with its symmetry kept. On a coarser k-mesh that both codes took, VASP's gap with the supercell's PAW files differs from our DFT code's in HSE06 by −0.011 eV (−0.2%), and in DD-RSH-CAM by −0.041 eV (−0.8%). The conduction-band bottom is set by our DFT code's gap, so depths below it from VASP's cells would change by as much against VASP's own.", "DD-RSH-CAM's share of exact exchange comes from the electronic permittivity in r²SCAN, and wasn't made self-consistent. Fitted to the screening in the random-phase approximation on r²SCAN's bands, its inverse range is 1.43 Å⁻¹.", "The search can still miss a lower structure. In 91 settled defects of a random sample, twelve further random starting structures at each charge that they held lowered the least energy at some Fermi level by over 0.1 eV in 11, in r²SCAN's first supercell. The median of those falls was 0.4 eV (17% of the gap), and the largest 1.9 eV. Counting unstable charges too, 27 of 424 states fell by over 0.1 eV. This record's values include no such further random structures.", "To scale any error here, 0.1 eV is 2.2% of this crystal's gap in HSE06. The tests and other runs of ours that the methods' notes cite mostly used earlier builds of the programs."], "on r²SCAN": ["Aligned by the mean electrostatic potential, HSE06's valence-band top lies 0.63 eV below r²SCAN's, and its conduction-band bottom 0.09 eV above r²SCAN's, whose gap is 3.81 eV with the supercell's settings. Unless it is said below, a deep level stays put while those edges move, so its depth changes by that edge's shift.", "With r²SCAN, VASP also relaxed the states that are stable or nearly so in a larger supercell, of 128 atoms whose images lie 12.0 Å apart, and corrected them likewise. That changed their energies by +0.01 eV at +2, +0.04 eV at +1, +0.03 eV at 0 and +0.05 eV at −1. The results include those changes, while the structures and the relaxation that follows a capture are the first cell's. Any other charge takes the change of the nearest one that was repeated. Counting from the valence-band top, the first cell alone gave (+2/+1) at 2.91 eV; (+1/0) at 3.68 eV.", "No negative state was found to be stable in the gap (though the crossing (0/−1) lies only 0.29 eV inside the conduction band).", "At a charge of +2, it has 4 N at 1.94 Å, where In had 4 N at 2.08 to 2.11 Å. At a charge of +1, with one unpaired electron and 89% of the atoms' spin on one Nb, it has 4 N at 1.97 to 2.06 Å, where In had 4 N at 2.08 to 2.11 Å. At a charge of 0, with two unpaired electrons and 90% of the atoms' spin on one Nb, it has 4 N at 2.04 to 2.22 Å, where In had 4 N at 2.08 to 2.11 Å, and lies 0.3 Å off the site.", "By these energies the crystal can't form from N₂ at 1000 K and 1 bar (−1.03 eV for N), so, of the growths that its competing phases allow, the one that needs the least of that gas is taken, whether or not it is the best. These energies put the crystal 45 meV per atom above its competing phases of other formulas, so it is taken as level with them, which narrows the chemical potentials' range or fixes them.", "At a charge of +1 the defect can capture a hole from the valence-band top, which frees 2.94 eV. The atoms then move, by 1.0 amu^½ Å in mass-weighted distance, and give 0.73 eV to phonons, so the emission peaks at 2.21 eV. Of that relaxation, 0.22 eV is the correction for the cell's size, mostly for the ions' polarisation beyond it. The motion and its forces are only those within the cell. By the forces that set off that motion, the phonons' mean energy is 89 meV, and so the Huang–Rhys factor is 8.3. That makes the band 0.60 eV wide at half its height in the cold, and 0.62 eV at 300 K. The two states' parabolas cross 1.7 eV up, which is the classical barrier to capture without light. Any error in HSE06's gap passes into these energies. Stiff modes rule the phonons' mean energy, so the Huang–Rhys factor is a lower bound. This isn't the light of a transition within Nb's own d or f shells, which wasn't calculated. In our tests of an earlier version of this method in GaN, emission peaks were 0.15 to 0.9 eV too low, or 4 to 26% of its gap.", "Where Nb has a partly filled d or f shell, its levels are less sure, since r²SCAN misplaces such a shell.", "With the Fermi level at the valence-band top, the formation energy is 13.16 eV at a charge of −2. By these runs that charge is never stable, and in a larger cell the defect may not keep it.", "With the Fermi level less than 1.78 eV above the valence-band top its energy is below zero, so it would form until it had pushed the Fermi level back.", "HSE06 often makes so wide a gap too narrow, by a few tenths of an eV or, in the widest, by over 2 eV, so levels may lie further from one edge or both than is given, and one just inside the true gap may be missed. The edges' error also passes into the formation energies of charged states, and of those with a shallow or localised carrier.", "The chemical potentials rest on energies at 0 K in r²SCAN, by our DFT code, of the elements, the host and any competing phases, each relaxed within its symmetry and searched for lower magnetic states in small cells. Those phases were picked from lists of known and predicted crystals by earlier calculations and learned potentials' estimates, so one may have been missed. Unmeasured cells that seem to be only the host with a little of the guest weren't counted."], "on HSE06": ["Our DFT code then relaxed the perfect cell and five of the defect's structures in HSE06, on the same lattice. The perfect cell's atoms moved by up to 0.01 Å, which gained 0.01 eV, and the defect's structures were given the same moves beforehand. The valence-band top and the gap of 4.54 eV are HSE06's by our DFT code for the crystal's own cell, whose atoms were relaxed likewise, but on a k-mesh and with its symmetry kept. That widened the gap by 0.01 eV.", "At each structure's end our DFT code searched for a lower electronic state, with the net spin free. The atoms were held in that search, so it can miss a state that is lower only once they have moved. For the states that count it found none more than 0.03 eV lower.", "With r²SCAN, VASP also relaxed the states that are stable or nearly so in a larger supercell, of 128 atoms whose images lie 12.0 Å apart, and corrected them likewise. That changed their energies by +0.01 eV at +2, +0.04 eV at +1, +0.03 eV at 0 and +0.05 eV at −1. HSE06 wasn't run in that cell, and its energies at those charges are given the same changes. Any other charge takes the change of the nearest one that was repeated.", "As the Fermi level rises through the gap, the defect's charge goes from +2 to +1, then 0. (+2/+1) lies 2.80 eV above the valence-band top and 1.74 eV below the conduction-band bottom. (+1/0) lies 3.57 eV above the valence-band top and 0.97 eV below the conduction-band bottom. No negative state was found to be stable in the gap (though the crossing (0/−1) lies only 0.25 eV inside the conduction band).", "Counting from the valence-band top, the study from r²SCAN's energies, in HSE06's gap of 4.53 eV on r²SCAN's structure, has (+2/+1) at 2.94 eV; (+1/0) at 3.67 eV.", "At a charge of +2, it has 4 N at 1.93 Å, where In had 4 N at 2.07 to 2.10 Å. At a charge of +1, with one unpaired electron and 71% of the atoms' spin on one Nb, it has 4 N at 1.96 to 2.05 Å, where In had 4 N at 2.07 to 2.10 Å. At a charge of 0, with two unpaired electrons and 70% of the atoms' spin on one Nb, it has 4 N at 2.03 to 2.21 Å, where In had 4 N at 2.07 to 2.10 Å, and lies 0.3 Å off the site.", "The defect's own relaxation in HSE06 gained 0.00 eV at +2, 0.00 eV at +1, 0.00 eV at 0, 0.01 eV at −1 and 0.01 eV at −2.", "At a charge of +1 the defect can capture a hole from the valence-band top, which frees 2.80 eV. The atoms then move, by 1.1 amu^½ Å in mass-weighted distance, and give 0.72 eV to phonons, so the emission peaks at 2.08 eV. Of that relaxation, 0.23 eV is the correction for the cell's size, mostly for the ions' polarisation beyond it. The motion and its forces are only those within the cell. By the forces that set off that motion, the phonons' mean energy is 90 meV, and so the Huang–Rhys factor is 8.0. That makes the band 0.60 eV wide at half its height in the cold, and 0.62 eV at 300 K. The two states' parabolas cross 1.5 eV up, which is the classical barrier to capture without light. Any error in HSE06's gap passes into these energies. Stiff modes rule the phonons' mean energy, so the Huang–Rhys factor is a lower bound. This isn't the light of a transition within Nb's own d or f shells, which wasn't calculated. This hybrid's light, as it's calculated here, wasn't checked against measurement.", "Where Nb has a partly filled d or f shell, its levels are less sure, since its starting structures and spins come from semilocal functionals, and a hybrid too can misplace such a shell.", "HSE06 often makes so wide a gap too narrow, by a few tenths of an eV or, in the widest, by over 2 eV, so levels may lie further from one edge or both than is given, and one just inside the true gap may be missed."], "on DD-RSH-CAM": ["Our DFT code then relaxed the perfect cell and six of the defect's structures in DD-RSH-CAM, on the same lattice. The perfect cell's atoms moved by up to 0.01 Å, which gained 0.01 eV, and the defect's structures were given the same moves beforehand. The valence-band top and the gap of 5.22 eV are DD-RSH-CAM's by our DFT code for the crystal's own cell, whose atoms were relaxed likewise, but on a k-mesh and with its symmetry kept. That widened the gap by 0.01 eV. DD-RSH-CAM's share of exact exchange falls from 100% at short range to 22% at long range, which is the inverse of the crystal's electronic permittivity, and is half way between at 0.3 Å.", "At each structure's end our DFT code searched for a lower electronic state, with the net spin free. The atoms were held in that search, so it can miss a state that is lower only once they have moved. For the states that count it found none more than 0.03 eV lower.", "With r²SCAN, VASP also relaxed the states that are stable or nearly so in a larger supercell, of 128 atoms whose images lie 12.0 Å apart, and corrected them likewise. That changed their energies by +0.01 eV at +2, +0.04 eV at +1, +0.03 eV at 0 and +0.05 eV at −1. DD-RSH-CAM wasn't run in that cell, and its energies at those charges are given the same changes. Any other charge takes the change of the nearest one that was repeated.", "No negative state was found to be stable in the gap (though the crossing (0/−1) lies only 0.13 eV inside the conduction band).", "Counting from the valence-band top, the study from r²SCAN's energies, in HSE06's gap of 4.5 eV, has (+2/+1) at 2.94 eV; (+1/0) at 3.67 eV. That puts (+2/+1) 1.59 eV and (+1/0) 0.86 eV below HSE06's conduction-band bottom.", "At a charge of +2, it has 4 N at 1.93 Å, where In had 4 N at 2.07 to 2.11 Å. At a charge of +1, with one unpaired electron and 73% of the atoms' spin on one Nb, it has 4 N at 1.96 to 2.05 Å, where In had 4 N at 2.07 to 2.11 Å. At a charge of 0, with two unpaired electrons and 72% of the atoms' spin on one Nb, it has 4 N at 2.04 to 2.21 Å, where In had 4 N at 2.07 to 2.11 Å.", "The defect's own relaxation in DD-RSH-CAM gained 0.01 eV at +2, 0.01 eV at +1, 0.01 eV at 0, 0.01 eV at −1 and 0.02 eV at −2.", "Of that relaxation, 0.22 eV is the correction for the cell's size, mostly for the ions' polarisation beyond it. The motion and its forces are only those within the cell. By the forces that set off that motion, the phonons' mean energy is 91 meV, and so the Huang–Rhys factor is 8.0. That makes the band 0.60 eV wide at half its height in the cold, and 0.62 eV at 300 K. The two states' parabolas cross 2.2 eV up, which is the classical barrier to capture without light. Any error in DD-RSH-CAM's gap passes into these energies. Stiff modes rule the phonons' mean energy, so the Huang–Rhys factor is a lower bound. This isn't the light of a transition within Nb's own d or f shells, which wasn't calculated. This hybrid's light, as it's calculated here, wasn't checked against measurement.", "Where Nb has a partly filled d or f shell, its levels are less sure, since its starting structures and spins come from semilocal functionals, and a hybrid too can misplace such a shell."]}, "run_times": ["HSE06 single point, with a search for lower states, in our DFT code, 2 runs (64 atoms): 89 to 153 s each on 8 vCPUs (AMD EPYC, Intel Xeon).", "HSE06 relaxation, with a search for lower states, in our DFT code, 6 runs (64 atoms): 68 to 757 s each on 8 vCPUs (AMD EPYC, Intel Xeon).", "HSE06 band edges of the host in our DFT code (16 atoms): 20 s on 16 vCPUs (AMD EPYC).", "HSE06 relaxation of the host's own cell in our DFT code (16 atoms): 82 s on 8 vCPUs (Intel Xeon).", "HSE06 band edges of the host in our DFT code (16 atoms): 69 s on 8 vCPUs (Intel Xeon).", "DD-RSH-CAM single point, with a search for lower states, in our DFT code, 2 runs (64 atoms): 123 to 201 s each on 8 vCPUs (AMD EPYC, Intel Xeon).", "DD-RSH-CAM relaxation, with a search for lower states, in our DFT code, 7 runs (64 atoms): 85 to 1,232 s each on 8 vCPUs (AMD EPYC, Intel Xeon).", "DD-RSH-CAM band edges of the host in our DFT code (16 atoms): 29 s on 16 vCPUs (AMD EPYC).", "DD-RSH-CAM relaxation of the host's own cell in our DFT code (16 atoms): 123 s on 8 vCPUs (Intel Xeon).", "DD-RSH-CAM band edges of the host in our DFT code (16 atoms): 55 s on 8 vCPUs (Intel Xeon).", "HSE06 single point of a reference in our DFT code, 2 runs (1 atoms): 21 to 24 s each on 8 vCPUs (AMD EPYC).", "r²SCAN single point, with a search for lower states, in our DFT code, 4 runs (64 atoms): 17 to 106 s each on 8 vCPUs (AMD EPYC, Intel Xeon).", "r²SCAN single point of a reference in our DFT code, 2 runs (1 atoms): 5 to 9 s each on 8 vCPUs (AMD EPYC, Intel Xeon).", "G₀W₀ of the host in our DFT code (16 atoms): 14 s on 16 vCPUs (AMD EPYC).", "G₀W₀ of a doped supercell in our DFT code (64 atoms): 105 s on 16 vCPUs (Intel Xeon)."]}